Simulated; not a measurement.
{"formula": "MgTiPd2Ga2", "space_group": "P-3m1", "property": "electric field gradients and quadrupole couplings", "method": {"name": "r²SCAN", "program": "our DFT code", "known_error": "In our tests on 74 crystals, 83 quadrupole couplings of various elements lay typically 10% from the measured ones, and within 25% four times in five, though small ones can be far off."}, "notes": ["The gradients are for atoms at rest. Vzz is the tensor's principal value of largest size. A coupling is the size of eQVzz/h, for the isotope's tabulated quadrupole moment Q (Stone, IAEA, INDC(NDS)-0833, 2021).", "The gradient at Pd is what is left of large parts that cancel. In our repeats of gradients over 0.3 × 10²¹ V/m² that passed our other checks, our DFT code's and VASP's sizes differed by over a quarter at 3 of 36 sites of Pd and 12 of 55 of Pt."], "caution": "Some of these results are doubtful; see the notes after them.", "structure": {"cell": {"a": 4.342, "c": 5.853}, "sites": [["Mg", "1a", 0, 0, 0], ["Ti", "1b", 0, 0, 0.5], ["Pd", "2d", "1/3", "2/3", 0.2595], ["Ga", "2d", "1/3", "2/3", 0.7276]], "relaxed_in": "r²SCAN", "starting_structure": "a calculated one from the Alexandria database"}, "values": {"sites": {"Mg": {"Vzz_1e21_V_per_m2": -1.18, "asymmetry": 0.0, "isotope": "25Mg", "quadrupole_coupling_size_MHz": 5.69, "highest_NQR_line_MHz": 1.71}, "Ti": {"Vzz_1e21_V_per_m2": -1.12, "asymmetry": 0.0, "isotope": "49Ti", "quadrupole_coupling_size_MHz": 6.7, "highest_NQR_line_MHz": 1.44}, "Pd": {"Vzz_1e21_V_per_m2": 9.93, "asymmetry": 0.0, "isotope": "105Pd", "quadrupole_coupling_size_MHz": 158, "highest_NQR_line_MHz": 47.5}, "Ga": {"Vzz_1e21_V_per_m2": 12.1, "asymmetry": 0.0, "Vzz_axis": "along c (towards a neighbouring Pd)", "isotope": "69Ga", "quadrupole_coupling_size_MHz": 50.2, "highest_NQR_line_MHz": 25.1}}}, "ground_state": {"method": "r²SCAN", "program": "our DFT code", "energy_above_hull_meV_per_atom": 59, "magnetic_order": "none"}, "notes_on_the_results": {"notes": ["By Löwdin's projections, Ga's p orbital along the axis of Vzz holds 0.73 electrons, and the two across it 1.00 each on average. These counts move charge from anions to cations, so they compare only between sites with like neighbours, and to about 0.03 electron. In our tests such counts followed large changes of a gradient, but not always those of about 10%.", "At Mg, Ti and Pd, a coarser mesh of k-points may change the gradient by up to a quarter, or by 0.04 × 10²¹ V/m² where it is small."]}, "run_times": {"this_property": ["Our DFT code, r²SCAN single point with electric field gradients (6 atoms, 4,500 k-points): 14 s on 16 vCPUs (AMD EPYC).", "Our DFT code, r²SCAN single point with electric field gradients (6 atoms, 2,304 k-points): 25 s on 4 vCPUs (AMD EPYC).", "Our DFT code, r²SCAN single point (6 atoms, 972 k-points): 20 s on 4 vCPUs (AMD EPYC).", "Together these used 6.7 vCPU-minutes."]}}